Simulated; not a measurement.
{"formula": "Ir2Zn", "space_group": "P-3m1", "property": "orbital make-up of the electronic states", "method": {"name": "r²SCAN, with Löwdin's projections of the states", "program": "our DFT code", "known_error": "In our tests on 61 crystals, our DFT code and VASP agreed within 0.05 eV on a centre and 1 point on a share nine times in ten, but another choice of orbitals often changes a share by 10 to 60% of itself, and typically moves a centre by 0.1 eV, or by 0.3 for an early metal's d and 0.7 for a metal's p."}, "notes": ["Our DFT code projects the states on free atoms' orbitals, made orthogonal by Löwdin's method, and our own script averages over energy, so counts and shares are approximate.", "A shell's centre is the mean energy of the middle 80% of its filled states, over all its element's atoms, and its marks are the means around their 10% and 90% points. Its count includes its share of the bonds, so a formally empty shell has one too.", "In our tests against measurement (in arXiv:1505.05245 and arXiv:2007.11150), r²SCAN put the d states of Zn and Cd 1.6 to 3.2 eV too high.", "Energies are from the Fermi level, and states are counted down to −12 eV, or −17 for Zn 3d. A shell may have gaps between its marks, so its centre is a mean and needn't be a level. Weight in a distant band can pull a mark far out, and the centre too.", "Densities of states are of both spins, and are converged to about 5%, except beside narrow peaks and in dips. Those at the Fermi level are averaged over about 0.1 eV, so beside a steep edge they take in its tail.", "The rest of the states lies in shells that aren't named, such as most elements' outer s, or in no orbital, as between the atoms. Most metals' empty p shells aren't projected on, so their neighbours' counts and shares take in part of that weight.", "These states are calculated without spin–orbit coupling, which would split Ir 5d."], "caution": "The crystal's structure or ground state is in some doubt; see the notes after the results.", "structure": {"cell": {"a": 2.728, "c": 6.505}, "sites": [["Ir", "2d", "1/3", "2/3", 0.3319], ["Zn", "1a", 0, 0, 0]], "relaxed_in": "r²SCAN", "starting_structure": "a calculated one from the Alexandria database"}, "values": {"filled_shells": {"Ir 5d": {"electrons_per_atom": 8.0, "centre_eV": -3.53, "lower_mark_eV": -6.6, "upper_mark_eV": -0.7}, "Zn 3d": {"electrons_per_atom": 10.0, "centre_eV": -7.46, "lower_mark_eV": -8.0, "upper_mark_eV": -6.4}}, "states_at_the_fermi_level_per_eV_per_atom": 0.67, "mean_states_per_eV_per_atom_in_ranges_from_the_fermi_level": {"−1.5 to 0 eV": 0.86, "−0.3 to 0 eV": 0.8, "0 to 0.3 eV": 0.65, "0 to 1.5 eV": 0.57}, "shares_at_the_fermi_level_percent": {"Ir 5d": 85, "Zn 3d": 2, "the rest": 14}, "states_at_the_fermi_level_per_eV_per_atom_of_its_element": {"Ir 5d": 0.86, "Zn 3d": 0.033}}, "ground_state": {"method": "r²SCAN", "program": "our DFT code", "energy_above_hull_meV_per_atom": 72, "magnetic_order": "none"}, "notes_on_the_results": {"notes": ["Within 1.5 eV of the Fermi level the density of states, per eV and atom and averaged over about 0.1 eV, is highest (1.23) at +0.35 eV. It stays above half of that from +0.18 to +0.53 eV. Within 1.5 eV of the Fermi level it is lowest (0.39) at +1.05 eV.", "The remaining notes are on the crystal's structure and ground state.", "Another structure of this formula, one from Alexandria in space group Cm, lies 34 meV per atom below the crystal."]}, "run_times": {"this_property": ["Our DFT code, r²SCAN single point with density of states (3 atoms, 1,350 k-points, 7,840-point k-mesh for the density of states): 16 s on 4 vCPUs (Intel Xeon)."]}}